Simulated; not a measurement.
{"formula": "Ba2BiScO5", "space_group": "Cmc2_1", "property": "Bader charges", "method": {"name": "r²SCAN, with Bader's analysis of the density", "program": "our DFT code", "known_error": "In our tests on over 100 crystals, our DFT code's and VASP's mean charges of an element differed by 0.01 e in the median, and by about 0.3 e at most, in perchlorates, where our DFT code's match a calculation with all the electrons."}, "notes": ["Sites are numbered by element in the order of the structure's list, and are given only where an element's atoms differ by 0.05 e or more.", "A Bader charge is not an oxidation state: in a salt it's usually smaller, and in an alloy it also counts how the atoms share the space.", "Our own script averages the atoms' charges, and gives any maximum of the density on a bond between two like atoms of a non-metal or metalloid to those atoms.", "The values leave out spin–orbit coupling.", "The remaining notes are on the crystal's structure and ground state.", "With spin–orbit coupling a gap in r²SCAN is usually too narrow, so it needn't be nearer the real one than the gap without."], "structure": {"cell": {"a": 3.636, "b": 15.029, "c": 11.19}, "sites": [["Ba", "4a", 0, 0.1057, 0], ["Ba", "4a", 0, 0.1351, 0.3874], ["Bi", "4a", 0, 0.2118, 0.6801], ["Sc", "4a", 0, 0.4712, 0.2291], ["O", "4a", 0, 0.0655, 0.6557], ["O", "4a", 0, 0.286, 0.0397], ["O", "4a", 0, 0.3293, 0.3048], ["O", "4a", 0, 0.3995, 0.6796], ["O", "4a", 0, 0.4932, 0.8986]], "relaxed_in": "r²SCAN", "starting_structure": "a calculated one from the Alexandria database"}, "values": {"mean_charges_e": {"Ba": 1.54, "Bi": 1.76, "Sc": 2.01, "O": -1.37}, "charges_of_unlike_sites_e": {"O1": -1.35, "O2": -1.33, "O3": -1.36, "O4": -1.41, "O5": -1.4}, "mean_basin_volumes_Å3": {"Ba": 23.5, "Bi": 19.1, "Sc": 9.3, "O": 15.5}}, "ground_state": {"method": "r²SCAN", "program": "our DFT code", "energy_above_hull_meV_per_atom": 99, "magnetic_order": "none"}, "notes_on_the_results": {"notes": ["The remaining notes are on the crystal's structure and ground state.", "Without spin–orbit coupling, a wide gap in r²SCAN of an oxide of Bi is typically within about 10% of the measured edge of absorption."]}, "run_times": {"this_property": ["Our DFT code, r²SCAN single point with Bader charges (18 atoms, 144 k-points): 45 s on 4 vCPUs (AMD EPYC)."]}}